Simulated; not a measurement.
{"formula": "PbCdO3", "space_group": "Pnma", "property": "quasiparticle band gap", "method": {"name": "G₀W₀ from HSE06, without phonons or spin–orbit coupling, but for the values that name the coupling", "program": "dft", "known_error": "In our tests on nine simple compounds of Tl, Pb or Bi, G₀W₀ from r²SCAN was 0.3 eV too wide on average with spin–orbit coupling, and a start from HSE06 adds about 0.25 eV."}, "notes": ["For the gap with spin–orbit coupling, each band edge is moved as the coupling moves it in r²SCAN.", "The DFT code gives the quasiparticle levels, and our own scripts extrapolate them in plane waves and k-points and interpolate them onto a denser mesh of k-points.", "Coordinates of k are in the reciprocal axes of the conventional cell."], "caution": "Some of these results are doubtful; see the notes after them.", "values": {"band_gap_eV": 1.15, "gap_type": "direct, or nearly so", "valence_top_at": "Γ", "conduction_bottom_at": "Γ", "least_direct_gap_eV": 1.15, "numerical_error_eV": 0.08, "quasiparticle_weight_at_valence_top": 0.75, "quasiparticle_weight_at_conduction_bottom": 0.8, "gap_between_the_same_states_in_HSE06_eV": 0.8, "gap_between_the_same_states_with_bare_exchange_eV": 6.6, "band_gap_with_spin_orbit_eV": 1.14, "least_direct_gap_with_spin_orbit_eV": 1.14}, "structure": {"cell": {"a": 5.763, "b": 8.224, "c": 5.644}, "sites": [["Pb", "4a", 0, 0, 0], ["Cd", "4c", 0.0494, 0.25, 0.4902], ["O", "4c", 0.4245, 0.25, 0.6274], ["O", "8d", 0.1881, 0.5698, 0.684]], "relaxed_in": "r²SCAN", "starting_structure": "a calculated one from the Materials Cloud three-dimensional crystals database, as copied in the data set Massive Atomic Diversity"}, "ground_state": {"method": "r²SCAN", "program": "dft", "energy_above_hull_meV_per_atom": 26, "band_gap_eV": 0.17, "band_gap_with_spin_orbit_eV": 0.18, "magnetic_order": "none"}, "notes_on_the_results": {"notes": ["Other k-points, in another valley or along a flat band, lie so near an edge in energy that whether the gap is direct is too close to tell. Taken at face value, the valence band is 0.01 eV lower at a point near k = (0, 0.33, 0) than at Γ.", "On 27 k-points, with the screening and the empty bands cut off at 100 eV, G₀W₀'s gap is an unconverged 0.84 eV. Extrapolating the mesh, from 8 and 27 points, changes that by +0.06 eV. Extrapolating the basis, by runs with harder PAW files and cutoffs of up to 260 eV on a coarser mesh, and by a remainder that is fitted to higher cutoffs in small cells, changes it by +0.24 eV. The numerical error is about ±0.08 eV, mostly from the basis.", "Spin–orbit coupling changes r²SCAN's gap by under 0.02 eV.", "With the coupling, r²SCAN's least direct gap is 0.18 eV. Its bands are taken not to be inverted, since the states on the gap's two sides don't exchange their weights on the elements.", "The remaining notes are on the crystal's structure and ground state.", "The crystal lies 26 meV per atom above another structure of this formula, one built by analogy with a form of CdSnO₃, in space group R-3."]}, "run_times": {"this_property": ["G₀W₀@HSE06 quasiparticle energies with their ground state, 2 runs (20 atoms, 711 bands, 100 eV screening cutoff): 47 s (2 k-points) and 2.6 min (8 k-points) on 4 vCPUs (Intel Xeon).", "G₀W₀@HSE06 quasiparticle energies with their ground state, 4 runs (20 atoms): from 23 s (2 k-points, 773 bands, 105 eV screening cutoff) to 53 s (2 k-points, 2,666 bands, 260 eV screening cutoff) on 16 vCPUs (AMD EPYC), summing to 2.5 min.", "r²SCAN single point with band energies, 3 runs (20 atoms): from 24 s (90 k-points, bands at 8 k-points) to 33 s (90 k-points, bands at 1 k-point) on 4 vCPUs (Intel Xeon), summing to 85 s.", "r²SCAN+SOC single point with band energies, 2 runs (20 atoms, 72 k-points): 14 s (with a search for the band edges over many further k-points) and 21 s (bands at 9 k-points) on 16 vCPUs (AMD EPYC).", "Together these used 69 vCPU-minutes."]}}